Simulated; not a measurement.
{"formula": "MgPdIn", "space_group": "Pnma", "property": "optical response and colour of a metal", "method": {"name": "r²SCAN", "program": "dft", "known_error": "In our tests on 21 metals, its reflectance near 633 nm missed the measured one by 4 percentage points in the median, but by 19 to 28 in copper, TiN and AuAl₂, and in an earlier test by 38 in VN."}, "notes": ["The spectrum is that of independent particles, without local fields or spin–orbit coupling. The free electrons' damping isn't calculated, but taken as 0.1 eV. The transitions between bands are smeared by 0.1 eV, and their lifetimes, which would smooth peaks and dips, are left out.", "A reflectance is a flat surface's at normal incidence, and the colour is that of its mirror reflection in daylight. They and ε are means over polarisations. The film is free-standing and has that mean ε, and the sunlight is AM1.5G. The sphere is far smaller than the wavelength, and a value for a range is a mean over photon energy.", "The lowest plasmon is taken as the first energy at which ε₁ rises through zero with an ε₂ under 2, or under 5 if that zero is sharp. The strongest peak of energy loss can lie far higher. Over 8 eV ε₁ often grazes zero, so the plasmon can be many eV wide, and another zero could have counted. Its energy hasn't been tested against measurement."], "structure": {"cell": {"a": 5.808, "b": 4.354, "c": 8.824}, "sites": [["Mg", "4c", 0.0456, 0.25, 0.203], ["Pd", "4c", 0.2335, 0.25, 0.8526], ["In", "4c", 0.1896, 0.25, 0.5464]], "relaxed_in": "r²SCAN", "starting_structure": "a guess, made by putting other elements into another crystal's structure, and relaxing or resizing it with learned potentials"}, "values": {"unscreened_plasma_energy_of_free_electrons_eV": 5.83, "least_unscreened_plasma_energy_over_polarisations_eV": 5.33, "polarisation_of_plasmon_and_onset": "along b", "lowest_plasmon_eV": 12.61, "interband_onset_eV": null, "reflectance_percent": {"450 nm": 59, "550 nm": 61, "633 nm": 62, "650 nm": 64}, "permittivity_at_633_nm": {"ε1": -9.1, "ε2": 14}, "interband_ε2": {"0.5 eV": 86, "0.75 eV": 45, "1 eV": 27, "1.25 eV": 28, "1.5 eV": 26, "2 eV": 14, "3 eV": 11, "5 eV": 4.5}, "plasmonic_quality_−ε1/ε2_at_633_nm": 0.66, "colour_CIELAB": {"L*": 82, "a*": 0, "b*": 2, "C*": 2}, "sunlight_absorbed_by_an_opaque_piece_percent": 31, "daylight_through_a_10_nm_film_percent": 28, "width_of_hyperbolic_range_eV": 0.0, "absorption_of_a_small_sphere_in_water_um2_per_um3": {"400 to 700 nm": 19, "700 to 1350 nm": 4.1}, "mean_interband_ε2_from_800_to_2500_nm": 38}, "ground_state": {"method": "r²SCAN", "program": "dft", "energy_above_hull_meV_per_atom": 14, "magnetic_order": "none"}, "notes_on_the_results": {"notes": ["The free electrons' plasma energy is 5.83 eV (5.3 along a, 6.5 along b and 5.6 along c). The plasmon is given for light polarised along b, where the crystal conducts best. With the transitions between bands, the lowest plasmon lies at 12.61 eV, where that polarisation's ε₁ rises through zero and ε₂, with the free electrons' part, is 1.1.", "For light polarised along b, the ε₂ of the transitions between bands is already over 1 at 0.3 eV, the lowest energy that is looked at, so no onset is given. A clear window, in which it stays under 1 just above the plasmon, is looked for only where the plasmon lies under 5 eV.", "At 633 nm, by axis, ε is −17 + 18i along a, −9.3 + 11i along b and −0.64 + 12i along c. Depending on the polarisation, it reflects 74% along a, 65% along b and 46% along c, a contrast of 28 points.", "The absorption of a small sphere of it in water has no strong, clear peak between 0.5 and 5 eV, but rises to 115 μm² per μm³ by 5 eV. The sphere's plasmon needs ε₁ near −3.5 and a small ε₂.", "From 1.99 eV to 2.11 eV, ε₁ is negative for one polarisation and positive for another. But to count as hyperbolic it has to be larger in size than ε₂ in both, and no such range is 0.05 eV wide. Within that stretch it comes nearest at 2.04 eV, where ε is −17 + 17i along a, −7.7 + 12i along b and 0.83 + 15i along c."]}, "run_times": {"this_property": ["r²SCAN single point with independent-particle optics (12 atoms, 280 k-points, 140-point k-mesh for the optics, 170 bands, k·p interpolation between the k-points): 4.5 min on 4 vCPUs (Intel Xeon)."]}}